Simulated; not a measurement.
{"formula": "Ag4Cu3F10", "space_group": "Immm", "property": "altermagnetism and spin splitting", "method": {"name": "r²SCAN+U (U = 3 eV on Cu)", "program": "dft", "known_error": "Its classing of a given order agreed with a second analysis for all 137 antiferromagnets in our tests, so it is as sure as the calculated order and structure."}, "notes": ["These values belong to the calculated collinear order, which may well not be the real one, and another order would have others.", "The remaining notes are on the crystal's structure and ground state.", "In our tests on five chlorides and bromides, the gap in r²SCAN with a U was up to 1.5 eV too narrow. We have tested no fluoride, whose gap may be several eV too narrow.", "r²SCAN+U can choose the wrong magnetic order, or give one to a crystal that really has none.", "Where Cu is beyond divalent, the gap and the moments can be false: r²SCAN with a U gave both to LaCuO₃, whose films are paramagnetic metals (Wang et al., arXiv:2504.07369, 2025).", "With a U, an order of the d orbitals can distort a crystal far more than it really does."], "caution": "The crystal's structure or ground state is in some doubt; see the notes after the results.", "values": {"is_altermagnet": false, "largest_spin_moment_within_a_sphere_μB": 0.8}, "structure": {"cell": {"a": 3.899, "b": 4.3, "c": 26.35}, "sites": [["Ag", "4i", 0, 0, 0.3009], ["Ag", "4i", 0, 0, 0.4313], ["Cu", "2a", 0, 0, 0], ["Cu", "4i", 0, 0, 0.1438], ["F", "2b", 0, 0.5, 0.5], ["F", "2d", 0.5, 0, 0.5], ["F", "4i", 0, 0, 0.0715], ["F", "4i", 0, 0, 0.215], ["F", "4j", 0.5, 0, 0.1419], ["F", "4j", 0.5, 0, 0.3629]], "relaxed_in": "r²SCAN+U (U = 3 eV on Cu)", "starting_structure": "a calculated one from the Alexandria database"}, "ground_state": {"method": "r²SCAN+U", "program": "dft", "energy_above_hull_meV_per_atom": 51, "magnetic_order": "antiferromagnetic", "kind_of_order_is_decided_in_this_method": false}, "notes_on_the_results": {"notes": ["In the calculated order, spins are opposed in all of the Cu1–Cu2 pairs at 3.79 Å and in all of the Cu1–Cu1 pairs at 3.90 Å. An element's sites are numbered as they come in the structure. The real crystal's pattern can be another.", "It isn't an altermagnet, since a translation takes one spin's atoms to the other's, which makes the two spins' bands the same at every k-point. None of the orders that were searched is one.", "The remaining notes are on the crystal's structure and ground state.", "The crystal's relaxation began in space group I4/mmm with 17 atoms in the primitive cell, and didn't keep that symmetry.", "The pattern of the opposed spins is in doubt, since the order that was lowest in rougher runs seems to lack a change of structure by which the ground state gained.", "Against the structure on which the magnetic orders were first compared, the lowest one's relaxation strains the crystal by up to 5.1% and shifts atoms by up to 0.06 Å.", "The magnetic order is in doubt, since the runs that ranked the orders may have filled the orbitals differently."]}}